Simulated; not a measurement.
{"formula": "SrAu4Sn", "space_group": "C2/m", "property": "Mössbauer parameters", "of": {"nucleus": "119Sn"}, "method": {"name": "r²SCAN", "program": "dft", "known_error": "In our tests its isomer shifts missed 27 measured ones by 0.12 mm/s on average, and its splittings were typically a quarter off, and too large for tin(II)."}, "notes": ["The parameters are for atoms at rest. Velocities are for the γ ray of 23.87 keV. The splitting has the sign of eQVzz, for the excited level's tabulated quadrupole moment Q of −132 mb (Stone, IAEA, INDC(NDS)-0833, 2021).", "The isomer shift is against CaSnO₃ or SnO₂, from the density at the nucleus by a straight line that is fitted to the measured shifts of 27 sites. How well it ranks similar crystals hasn't been tested.", "Spin–orbit coupling is left out, which can move the gradients at and beside Au and Sn. In our tests it moved some heavy elements' by next to nothing, and Bi's in Bi₂Se₃ by over half."], "structure": {"cell": {"a": 10.696, "b": 7.837, "c": 6.885, "beta": 106.78}, "sites": [["Sr", "4i", 0.1619, 0, 0.7641], ["Au", "4g", 0, 0.25, 0], ["Au", "4i", 0.1519, 0, 0.2552], ["Au", "8j", 0.1212, 0.3093, 0.4269], ["Sn", "4i", 0.4023, 0, 0.2214]], "relaxed_in": "r²SCAN", "starting_structure": "a calculated one from the Alexandria database"}, "values": {"sites": {"Sn": {"isomer_shift_mm_per_s": 2.11, "quadrupole_splitting_mm_per_s": 0.51, "Vzz_1e21_V_per_m2": -5.63, "asymmetry": 0.72, "Vzz_axis": "at 38° to its shortest bond (to Au)"}}}, "ground_state": {"method": "r²SCAN", "program": "dft", "energy_above_hull_meV_per_atom": 60, "magnetic_order": "none"}, "notes_on_the_results": {"notes": ["By Löwdin's projections, Sn's valence shell holds 1.60 s and 2.95 p electrons, of which the p orbital along the axis of Vzz holds 1.01 electrons, and the two across it 0.97 each on average. These counts move charge from anions to cations, so they compare only between sites with like neighbours, and to about 0.03 electron. In our tests an imbalance of under 0.2 electron followed the gradient poorly. In a few test crystals an s electron was worth about +3.6 mm/s of shift, and a p electron −0.4."]}, "run_times": {"this_property": ["r²SCAN single point with electric field gradients, 2 runs (12 atoms): 20 s (384 k-points) and 38 s (768 k-points) on 16 vCPUs (Intel Xeon).", "r²SCAN single point (12 atoms, 384 k-points): 37 s on 16 vCPUs (Intel Xeon).", "Together these used 25 vCPU-minutes."]}}